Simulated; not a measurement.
{"material": "amorphous Mg₇₀Cu₂₈.₅Au₁.₅", "nominal_atomic_percent": {"Au": 1.5, "Cu": 28.5, "Mg": 70.0}, "how_its_cells_were_made": "The learned potential PET-MAD-S 1.6 cooled 6 melts of about 100 atoms (starting temperature 1200 to 1400 K) at 13 to 15 K/ps, with its pressure corrected to DFT's, to 45% of their starting temperature, and then to 300 K in a few ps. VASP, in r²SCAN at one k-point, without spin, then relaxed each glass's atoms and volume at 0 K. So fast a quench leaves more disorder than a real glass has, and the composition may really crystallise or unmix.", "cell": "Number 5 of 6. One cell's values scatter about the glass's.", "atoms_in_the_cell": {"Au": 1, "Cu": 29, "Mg": 71}, "structure": {"method": "A learned potential's quench, relaxed in r²SCAN by VASP.", "cubic_cell_side_angstrom": 12.307, "positions_angstrom": {"Au": [[10.3, 8.62, 2.03]], "Cu": [[10.35, 10.15, 7.2], [3.11, 7.63, 2.82], [9.13, 1.67, 2.26], [6.99, 3.71, 6.51], [9.06, 6.22, 2.23], [8.37, 7.3, 10.34], [11.03, 2.04, 6.29], [6.12, 10.05, 4.65], [12.21, 8.66, 6.29], [0.76, 4.16, 9.79], [8.32, 10.07, 5.67], [12.19, 10.86, 8.99], [8.04, 4.57, 10.2], [6.88, 8.09, 6.22], [1.29, 0.05, 0.71], [11.77, 3.68, 7.85], [2.97, 3.54, 4.48], [5.77, 11.25, 2.51], [2.13, 11.62, 7.85], [7.95, 5.65, 0.07], [2.0, 10.12, 5.81], [7.26, 10.73, 0.58], [7.87, 2.06, 10.3], [4.1, 5.62, 3.84], [5.33, 7.7, 4.2], [6.4, 10.69, 7.06], [5.52, 1.33, 10.69], [6.53, 9.18, 10.98], [11.72, 12.15, 11.15]], "Mg": [[10.63, 9.96, 4.44], [3.73, 10.03, 3.76], [11.11, 6.77, 4.01], [11.47, 10.94, 1.47], [10.77, 4.01, 2.79], [7.94, 8.45, 3.58], [12.21, 11.6, 6.34], [0.22, 9.52, 11.33], [8.21, 9.45, 8.5], [3.26, 4.11, 10.87], [1.56, 5.39, 2.97], [1.8, 1.43, 5.75], [2.11, 11.56, 10.54], [5.76, 3.74, 8.95], [11.46, 1.6, 0.97], [10.81, 2.44, 10.24], [0.45, 7.52, 1.28], [7.74, 5.98, 7.95], [4.02, 1.0, 3.33], [6.04, 6.13, 2.05], [0.35, 3.94, 5.21], [1.44, 2.37, 2.52], [7.67, 5.79, 4.75], [10.44, 5.36, 9.5], [10.08, 4.79, 6.18], [5.79, 8.11, 8.69], [2.38, 9.92, 1.12], [4.57, 2.52, 6.39], [3.97, 3.86, 1.81], [9.6, 7.77, 6.39], [3.48, 1.46, 8.99], [0.39, 1.24, 8.47], [9.25, 0.05, 6.22], [0.35, 4.52, 0.2], [10.94, 8.36, 9.07], [5.11, 5.77, 6.34], [9.37, 3.55, 0.03], [5.73, 3.53, 4.11], [0.19, 6.23, 7.49], [4.11, 11.81, 6.15], [2.3, 6.87, 5.52], [6.18, 3.59, 11.97], [6.63, 0.35, 4.76], [8.99, 2.85, 8.02], [3.22, 6.47, 0.5], [9.14, 0.41, 12.18], [3.37, 6.39, 8.79], [8.7, 2.58, 4.8], [8.54, 11.35, 2.82], [10.38, 6.83, 12.11], [9.9, 12.11, 9.1], [5.84, 6.42, 11.06], [2.25, 3.97, 7.51], [4.31, 8.9, 6.43], [3.63, 1.43, 0.27], [6.58, 1.12, 1.32], [3.61, 8.7, 10.83], [7.18, 11.67, 10.33], [6.6, 0.96, 7.95], [4.64, 10.94, 9.01], [11.09, 0.98, 3.9], [5.23, 8.86, 1.49], [7.94, 8.14, 0.65], [0.93, 8.87, 3.77], [7.81, 3.91, 2.25], [9.53, 9.89, 11.34], [1.72, 8.98, 8.28], [1.34, 11.78, 3.45], [0.95, 6.71, 10.53], [4.85, 11.22, 12.1], [1.18, 1.99, 11.22]]}}, "density": {"method": "The volume that VASP's r²SCAN gave after the learned potential's quench.", "known_error": "Against 31 measured amorphous metals it was 3% high on average, and its root-mean-square error in a change was 9%.", "g_per_cm3": 3.35}, "resistivity": {"method": "Calculated by the Kubo–Greenwood formula, in r²SCAN without spin, by our plane-wave PAW DFT code, at 500 eV on a shifted 3×3×3 mesh. The formula's delta function is broadened to a half-width of 0.1 eV at 1/e of its height. The conductivity is averaged over the axes. The structure is VASP's relaxed one, with no thermal motion, so the temperature enters only by the Fermi function. Spin–orbit coupling, localisation beyond the cell, and a real sample's impurities, voids and surfaces are left out.", "known_error": "It narrowly missed our bar on 93 measured amorphous metals with under 40% of Mn, Fe and Co. It was about 10% low on average, and the root-mean-square error of the logarithm was 26% (32% among films), against 53% for one constant. By a split made afterwards, the 71 that are based on transition metals give 21% against 28%, with 83% of clearly different pairs in the right order, where our bar is 85%. All ten that measure over 300 µΩ cm came out at 0.4 to 0.7 of that. Only one of the 93 held nitrogen, and none was a boride or phosphide of an early transition metal.", "cautions": ["Some of these results are doubtful; see the notes after them."], "at_300_k_microohm_cm": 59.8, "at_other_broadenings_microohm_cm": {"0.05 eV": 74.7, "0.2 eV": 69.6, "0.4 eV": 74.1}, "notes_on_the_results": {"cautions": ["In this cell, the program found no broadening at which the conductivity is level at 300 K.", "Halving or doubling the broadening changes it by over a fifth, so it isn't converged.", "Among the 16 checked alloys that were calculated at under 100 µΩ cm, one constant did nearly as well as this method (27% against 24%), and so good a conductor can need a larger cell."]}}, "density_of_states": {"method": "Our sums over the same levels, in r²SCAN without spin, by our plane-wave PAW DFT code, each broadened by exp(−x²/s²) with s = 0.15 eV, and counting both spins.", "known_error": "It wasn't checked against measurements. A measured Sommerfeld coefficient is larger than the bare one, by the electrons' coupling to vibrations and spins.", "at_the_fermi_level_per_ev_and_atom": 0.27}, "run_times": ["r²SCAN ground state and Kubo–Greenwood sums in our DFT code (101 atoms): 231 s on 16 vCPUs (AMD EPYC)."]}